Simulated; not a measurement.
{"formula": "La3Mg", "space_group": "C2/m", "property": "electric field gradients and quadrupole couplings", "method": {"name": "r²SCAN", "program": "dft", "known_error": "In our tests on 74 crystals, 83 quadrupole couplings of various elements lay typically 10% from the measured ones, and within 25% four times in five, though small ones can be far off."}, "notes": ["The gradients are for atoms at rest. Vzz is the tensor's principal value of largest size. A coupling is the size of eQVzz/h, for the isotope's tabulated quadrupole moment Q (Stone, IAEA, INDC(NDS)-0833, 2021). A site's number counts its element's sites in the structure's order."], "caution": "Some of these results are doubtful; see the notes after them.", "structure": {"cell": {"a": 12.113, "b": 3.772, "c": 6.067, "beta": 103.45}, "sites": [["La", "2a", 0, 0, 0], ["La", "4i", 0.2413, 0, 0.7333], ["Mg", "2d", 0, 0.5, 0.5]], "relaxed_in": "r²SCAN", "starting_structure": "a calculated one from the Alexandria database"}, "values": {"sites": {"La1": {"Vzz_1e21_V_per_m2": 11.1, "asymmetry": 0.51, "Vzz_axis": "along a", "isotope": "139La", "quadrupole_coupling_size_MHz": 55.3, "highest_NQR_line_MHz": 11.5}, "La2": {"Vzz_1e21_V_per_m2": 8.06, "asymmetry": 0.41, "Vzz_axis": "at 33° to its shortest bond (to La)", "isotope": "139La", "quadrupole_coupling_size_MHz": 40.1, "highest_NQR_line_MHz": 8.46}, "Mg": {"Vzz_1e21_V_per_m2": -0.64, "asymmetry": 0.95, "isotope": "25Mg", "quadrupole_coupling_size_MHz": 3.08, "highest_NQR_line_MHz": 0.822}}}, "ground_state": {"method": "r²SCAN", "program": "dft", "energy_above_hull_meV_per_atom": 42, "magnetic_order": "none"}, "notes_on_the_results": {"notes": ["At Mg, a coarser mesh of k-points may change the gradient by up to a quarter, or by 0.04 × 10²¹ V/m² where it is small.", "Where the asymmetry is near 1, Vzz's sign and axis say little.", "The remaining notes are on the crystal's structure and ground state.", "Started from a learned potential's guess instead, DFT relaxes the crystal into another form, with space group Immm and 34.81 Å³ per atom, which is 6 meV per atom lower.", "Another structure of this formula, one built by analogy with a form of Tb₃Mg, in space group P4/mmm, lies 37 meV per atom below the crystal."]}, "run_times": {"this_property": ["r²SCAN single point with electric field gradients, 2 runs (4 atoms): 20 s (3,430 k-points) and 68 s (8,192 k-points) on 16 vCPUs (Intel Xeon)."]}}